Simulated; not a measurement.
{"formula": "RbLi2SnF8", "space_group": "P-1", "property": "magnetic ground state among collinear orders", "method": {"name": "r²SCAN", "program": "dft", "known_error": "On insulators without a U in our tests, it told rightly whether a magnet has a net moment or is an antiferromagnet in 124 of 135, missed measured ordered moments by 0.4 μB on average, and gave an order to 9 of 22 that really have none. Its competing phases and elements may have used any of our builds. Put on one zero, their energies agreed within 0.13 meV per atom in nine of ten, but about one magnetic run in fifty ended in another state."}, "notes": ["The moments are spins alone, and a site's is that within a sphere whose radius is about 0.4 of its atom's shortest bond.", "A label such as F4 counts that element's sites, in the structure's order.", "The values with spin–orbit coupling rest on a further run, with no atom moved and the spins started along c. All the others leave it out.", "Where the moments lie on non-metals, the gap in r²SCAN can be far narrower than a hybrid functional's."], "caution": "Some of these results are doubtful; see the notes after them.", "values": {"magnetic_order": "ferromagnetic", "kind_of_order_is_decided_in_this_method": false, "net_moment_μB_per_formula_unit": 1.0, "magnetisation_T": 0.067, "site_moments_μB": {"F4": 0.48}, "with_spin_orbit": {"sizes_of_spin_moments_μB": {"F": {"from": 0.0, "to": 0.48}}, "net_spin_moment_μB_per_formula_unit": 1.0}, "without_it_on_the_same_k_points": {"sizes_of_spin_moments_μB": {"F": {"from": 0.0, "to": 0.48}}, "net_spin_moment_μB_per_formula_unit": 1.0}}, "structure": {"cell": {"a": 4.714, "b": 4.699, "c": 7.929, "alpha": 92.42, "beta": 92.71, "gamma": 91.41}, "sites": [["Rb", "1a", 0, 0, 0], ["Li", "2i", 0.4798, 0.5029, 0.316], ["Sn", "1b", 0, 0, 0.5], ["F", "2i", 0.2061, 0.1857, 0.3234], ["F", "2i", 0.2191, 0.2091, 0.6863], ["F", "2i", 0.2859, 0.6968, 0.5028], ["F", "2i", 0.3504, 0.5289, 0.0792]], "relaxed_in": "r²SCAN", "starting_structure": "a calculated one from the Alexandria database"}, "ground_state": {"method": "r²SCAN", "program": "dft", "energy_above_hull_meV_per_atom": 56}, "notes_on_the_results": {"notes": ["The lowest orders that were compared lie within 1 meV per magnetic atom of each other, so in this method the crystal would order only below about 10 K, if at all, unless other pairs of spins couple more strongly.", "The magnetic order is undecided, since the lowest states are too close to rank with confidence. One of them has opposed spins and no net moment, and the values are for another.", "This is the lowest state found from 17 collinear starts. With the full k-points, and relaxed only where that promised a gain, the best other state, in which the share of F4–F4 pairs that are opposed is none at 3.48 Å, none at 4.70 Å and all at 6.77 Å, lies within 0.1 meV per magnetic atom of it. The atoms that count as magnetic here are 1/4 of the F."]}}